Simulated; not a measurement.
{"formula": "Cu3GaSe4", "space_group": "I-42m", "property": "Bader charges", "method": {"name": "r²SCAN, with Bader's analysis of the density", "program": "our DFT code", "known_error": "In our tests on over 100 crystals, our DFT code's and VASP's mean charges of an element differed by 0.01 e in the median, and by about 0.3 e at most, in perchlorates, where our DFT code's match a calculation with all the electrons."}, "notes": ["A Bader charge is not an oxidation state: in a salt it's usually smaller, and in an alloy it also counts how the atoms share the space.", "Our own script averages the atoms' charges, and gives any maximum of the density on a bond between two like atoms of a non-metal or metalloid to those atoms.", "Electrons between the atoms, as in an electride, count as an atom's unless the density has a maximum there."], "values": {"mean_charges_e": {"Cu": 0.48, "Ga": 1.04, "Se": -0.62}, "mean_basin_volumes_Å3": {"Cu": 14.5, "Ga": 14.7, "Se": 27.4}}, "structure": {"cell": {"a": 5.488, "c": 11.137}, "sites": [["Cu", "2a", 0, 0, 0], ["Cu", "4d", 0, 0.5, 0.25], ["Ga", "2b", 0, 0, 0.5], ["Se", "8i", 0.2461, 0.2461, 0.1268]], "relaxed_in": "r²SCAN", "starting_structure": "a calculated one from the Open Quantum Materials Database"}, "ground_state": {"method": "r²SCAN", "program": "our DFT code", "energy_above_hull_meV_per_atom": 0, "magnetic_order": "none"}, "run_times": {"this_property": ["Our DFT code, r²SCAN single point with Bader charges (8 atoms, 600 k-points): 44 s on 4 vCPUs (AMD EPYC)."]}}